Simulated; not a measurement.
{"formula": "Y2W2O9", "space_group": "Pbcn", "property": "relaxed structure and formation energy", "method": {"name": "r²SCAN", "program": "dft", "known_error": "On oxides and halides in our tests, it missed measured formation enthalpies by 0.07 eV per atom and volumes by 1% on average. Its competing phases and elements may have used any of our builds. Put on one zero, their energies agreed within 0.13 meV per atom in nine of ten, but about one magnetic run in fifty ended in another state."}, "notes": ["The values with spin–orbit coupling rest on a further run, with no atom moved. All the others leave it out.", "The hull is built from a list of measured and predicted phases of these elements, in the same method. Most of those were relaxed by a learned potential and then loosely by DFT, which in a few left the potential's cell as it was.", "In our tests the cohesive energies of 22 transition metals missed by 0.4 eV per atom on average, and a compound carries its elements' errors in proportion.", "A label such as O1 counts that element's sites, in the structure's order.", "The formation energy is relative to hcp Y (ferromagnetic in r²SCAN, unlike the real metal; the moments lower that metal by about 40 meV per Y atom), bcc W and O₂ molecules.", "The relaxed crystal is itself among the listed phases, one from the Materials Project.", "The gap in r²SCAN is typically 20 to 30% too narrow, by our tests."], "values": {"formation_energy_eV_per_atom": -2.961, "energy_above_hull_meV_per_atom": 63, "cohesive_energy_eV_per_atom": 6.79, "band_gap_eV": 2.79, "gap_is_direct": false, "least_direct_gap_eV": 2.9, "density_g_per_cm3": 6.77, "volume_Å3_per_atom": 13.0, "magnetic_order": "none", "formation_energy_with_spin_orbit_eV_per_atom": -2.951, "band_gap_with_spin_orbit_eV": 2.73, "least_direct_gap_with_spin_orbit_eV": 2.87, "dimensions_of_bonding": 3, "is_polar": false, "nearest_neighbours_Å": {"W–O": 1.75, "Y–O": 2.19}, "neighbours": {"Y": "7 O (6 at 2.19 to 2.38 and 1 at 2.67 Å)", "W": "6 O (4 at 1.75 to 1.91 and 2 at 2.26 to 2.30 Å) [WO₆ octahedron, uneven bonds, angles 76 to 102°]", "O1": "2 W at 1.91 Å (150° apart)", "O2": "2 W at 1.75 and 2.26 Å (149° apart)", "O3": "2 W at 1.81 and 2.30 Å (135° apart) and 1 Y at 2.67 Å", "O4": "1 W at 1.82 Å and 2 Y at 2.36 and 2.38 Å", "O5": "4 Y at 2.19 to 2.29 Å"}, "shortest_distances_of_other_pairs_Å": {"Y–Y": 3.46, "Y–W": 3.68, "W–W": 3.69}, "lowest_mixture_of_other_formulas": [{"formula": "Y2W3O12", "space_group": "C2/c", "share_of_atoms": 0.654, "formation_energy_eV_per_atom": -2.866, "structure_is_by_analogy": true}, {"formula": "Y2WO6", "space_group": "P2/c", "share_of_atoms": 0.346, "formation_energy_eV_per_atom": -3.321, "structure_is_from": "the Materials Project"}], "energy_above_that_mixture_meV_per_atom": 63}, "structure": {"cell": {"a": 22.969, "b": 5.318, "c": 5.535}, "sites": [["Y", "8d", 0.2017, 0.2244, 0.0472], ["W", "8d", 0.0756, 0.2546, 0.6378], ["O", "4c", 0, 0.6515, 0.25], ["O", "8d", 0.0552, 0.066, 0.3934], ["O", "8d", 0.1, 0.461, -0.0116], ["O", "8d", 0.1463, 0.1148, 0.6986], ["O", "8d", 0.2402, 0.4967, 0.3036]], "relaxed_in": "r²SCAN", "before_relaxation": {"source": "a calculated one from the Materials Project", "space_group": "Pbcn", "cell": {"a": 23.765, "b": 5.378, "c": 5.494}, "sites": [["Y", "8d", 0.2026, 0.2234, 0.1124], ["W", "8d", 0.0784, 0.2513, 0.6785], ["O", "4c", 0, 0.6612, 0.25], ["O", "8d", 0.0606, 0.0501, 0.4291], ["O", "8d", 0.0977, 0.4599, 0.013], ["O", "8d", 0.1517, 0.1345, 0.7232], ["O", "8d", 0.2405, 0.4943, 0.3727]]}}, "notes_on_the_results": {"notes": ["DFT reaches this structure both by itself and after a learned potential has taken the relaxation's first steps. No distortion of lower symmetry was looked for, except any that an order of spins or orbitals brings, so the crystal may be unstable against one.", "Through its 7 O, Y shares edges with 6 Y and 1 W, and corners with 2 Y and 2 W. Through its 6 O, W shares an edge with 1 Y, and corners with 2 Y and 5 W (W–O–W 135 to 150°).", "Another structure of this formula, one from the Materials Project in space group P-1, lies 20 meV per atom below the crystal. That structure has a formation energy of −2.981 eV per atom and 12.3 Å³ per atom, and is listed with 26 atoms in its primitive cell. On its own mesh of k-points, that structure's gap is 3.5 eV in r²SCAN.", "No moments survive from a start with parallel spins.", "The band gap is indirect, from the zone-boundary point k = (0, 0, 0.5) to a point near k = (0, 0.14, 0). The least direct gap lies at Γ. Here k is in the reciprocal axes of the conventional cell."]}, "run_times": {"relaxation_and_ground_state": ["The learned potential PET-MAD, first guess at the structure, which DFT may not use (52 atoms): 21 s on 4 vCPUs (AMD EPYC).", "r²SCAN single point, 3 runs (52 atoms): from 13 s (18 k-points, spin-polarised) to 17 s (64 k-points) on 16 vCPUs (AMD EPYC), summing to 43 s.", "r²SCAN single point (52 atoms, 12 k-points): 19 s on 4 vCPUs (Intel Xeon).", "r²SCAN relaxation, 2 runs (52 atoms, 8 steps): 14 s (12 k-points) and 16 s (18 k-points) on 16 vCPUs (AMD EPYC).", "r²SCAN single point with band energies, 3 runs (52 atoms, 18 k-points): from 7 s (bands at 6 k-points) to 31 s (bands at 25 k-points) on 16 vCPUs, summing to 59 s.", "r²SCAN+SOC single point with band energies, 2 runs (52 atoms, 12 k-points, bands at 13 k-points): 29 to 38 s each on 16 vCPUs (AMD EPYC).", "Together these used 56 vCPU-minutes."]}}